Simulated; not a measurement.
{"formula": "Mn2Sb3", "space_group": "R-3c", "property": "Bader charges", "method": {"name": "r²SCAN, with Bader's analysis of the density", "program": "our DFT code", "known_error": "In our tests on over 100 crystals, our DFT code's and VASP's mean charges of an element differed by 0.01 e in the median, and by about 0.3 e at most, in perchlorates, where our DFT code's match a calculation with all the electrons."}, "notes": ["Sites are numbered by element in the order of the structure's list, and are given only where an element's atoms differ by 0.05 e or more.", "A range is over the atoms of one site, which the magnetic order or its distortion makes unlike.", "A Bader charge is not an oxidation state: in a salt it's usually smaller, and in an alloy it also counts how the atoms share the space.", "Our own script averages the atoms' charges, and gives any maximum of the density on a bond between two like atoms of a non-metal or metalloid to those atoms.", "Electrons between the atoms, as in an electride, count as an atom's unless the density has a maximum there.", "The values leave out spin–orbit coupling.", "The remaining notes are on the crystal's structure and ground state.", "r²SCAN can give a metal moments that are too large, or that the real one lacks, and can choose the wrong order.", "r²SCAN's large moments on Mn made several metals' volumes over 5% too large in our tests."], "caution": "The crystal's structure or ground state is in some doubt; see the notes after the results.", "structure": {"cell": {"a": 7.024, "c": 16.419}, "sites": [["Mn", "12c", 0, 0, 0.1633], ["Sb", "18e", 0.3371, 0, 0.25]], "relaxed_in": "r²SCAN", "starting_structure": "a calculated one from the Alexandria database"}, "values": {"mean_charges_e": {"Mn": 0.55, "Sb": -0.37}, "charges_of_unlike_sites_e": {"Sb": {"from": -0.4, "to": -0.33}}, "mean_basin_volumes_Å3": {"Mn": 13.5, "Sb": 30.0}}, "ground_state": {"method": "r²SCAN", "program": "our DFT code", "energy_above_hull_meV_per_atom": 118, "magnetic_order": "antiferromagnetic"}, "notes_on_the_results": {"notes": ["The remaining notes are on the crystal's structure and ground state.", "In its magnetic order, a distortion shifts atoms by up to 0.02 Å, which is averaged out in the structure that is given."]}, "run_times": {"this_property": ["Our DFT code, r²SCAN single point with Bader charges (20 atoms, 196 k-points, spin-polarised): 54 s on 16 vCPUs (AMD EPYC)."]}}